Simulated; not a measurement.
{"formula": "CaNiPt3O8", "space_group": "R-3m", "property": "magnetic ground state among collinear orders", "method": {"name": "r²SCAN+U (U = 2.4 eV on Ni)", "program": "dft", "known_error": "On oxides and halides with a U in our tests, it told rightly whether a magnet has a net moment or is an antiferromagnet in 158 of 184, missed measured ordered moments by 0.3 μB on average, and gave an order to 10 of 11 that really have none."}, "notes": ["The moments are spins alone, and a site's is that within a sphere whose radius is about 0.4 of its atom's shortest bond.", "A label such as O2 counts that element's sites, in the structure's order.", "The values with spin–orbit coupling rest on a further run, with no atom moved and the spins started along c. All the others leave it out.", "In our tests on oxides of divalent Mn or Ni, the gap in r²SCAN with a U was mostly too narrow, by up to 1.8 eV."], "caution": "Some of these results are doubtful; see the notes after them.", "values": {"magnetic_order": "antiferromagnetic", "kind_of_order_is_decided_in_this_method": true, "net_moment_μB_per_formula_unit": 0.0, "site_moments_μB": {"Ni": [1.72, -1.72], "O2": [0.04, -0.04]}, "with_spin_orbit": {"sizes_of_spin_moments_μB": {"Ni": 1.72}}, "without_it_on_the_same_k_points": {"sizes_of_spin_moments_μB": {"Ni": 1.72}}, "list_of_orders": [{"order": "the ground state's order (spins opposed in 2/3 of the Ni–Ni pairs at 6.18 Å and 1/3 at 6.48 Å)", "energy_meV_per_magnetic_atom": -1.4}, {"order": "spins opposed in 2/3 of the Ni–Ni pairs at 6.18 Å and 2/3 at 6.48 Å", "energy_meV_per_magnetic_atom": -1.1}, {"order": "spins opposed in none of the Ni–Ni pairs at 6.18 Å and all at 6.48 Å", "energy_meV_per_magnetic_atom": -0.3}, {"order": "parallel spins", "energy_meV_per_magnetic_atom": 0}]}, "structure": {"cell": {"a": 6.175, "c": 16.236}, "sites": [["Ca", "3a", 0, 0, 0], ["Ni", "3b", 0, 0, 0.5], ["Pt", "9d", 0.5, 0, 0.5], ["O", "6c", 0, 0, 0.2259], ["O", "18h", 0.1607, 0.8393, 0.1036]], "relaxed_in": "r²SCAN+U (U = 2.4 eV on Ni)", "starting_structure": "a calculated one, made by putting other elements into a structure from the Materials Project or the Crystallography Open Database and relaxing it with the learned potential PET-OMat"}, "ground_state": {"method": "r²SCAN+U", "program": "dft", "energy_above_hull_meV_per_atom": 12}, "notes_on_the_results": {"notes": ["By their coarse meshes of k-points, the list's energies can be several meV off.", "Spins are opposed in 2/3 of the Ni–Ni pairs at 6.18 Å and in 1/3 at 6.48 Å. The spins form alternating (101) layers, 5.1 Å apart.", "This is the lowest state found from five collinear starts. The list's distances and energies, per Ni, are from rougher runs with fewer k-points, on the structure relaxed from parallel spins. With the full k-points, and relaxed only where that promised a gain, this state lies 1.4 meV per Ni below parallel spins. The list leaves out the state without moments, which lies at +2685."]}}